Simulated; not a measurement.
{"formula": "Cs3BAs2", "space_group": "C2/c", "property": "lattice thermal conductivity", "of": {"temperature_K": 300}, "method": {"name": "the phonons' Boltzmann equation with three-phonon, four-phonon and isotope scattering, and wave-like tunnelling between branches, on forces from r²SCAN+rVV10", "program": "The DFT code, phono3py 4.13 and FourPhonon 1.3, with our own scripts for the force constants", "known_error": "In our test of r²SCAN near 300 K on 7 crystals with such strongly damped phonons, it was typically a factor of 1.4 from the measured value, and mostly too low."}, "notes": ["The crystal is taken as perfectly ordered, and any mixing of its elements on one kind of site, as in a solid solution, would usually lower the conductivity, and greatly if their masses differ widely.", "The conductivity is a mean over directions, for the perfect lattice as it is at 0 K, whether or not that survives to this temperature.", "The force constants were fitted to the forces in 118 randomly displaced supercells, with Born charges found by perturbation theory with r²SCAN.", "The strongest bonds set the cubic forces' share, which says little of a loosely held atom.", "The carriers' medians are weighted by the heat that each mode carries, and that of the free path needn't be the product of the other two. These medians follow whichever modes still carry the heat, so more scattering can raise them.", "Branches are counted from the lowest at each wavevector.", "The phonons' mesh has 686 wavevectors, and a listed mode's share of the heat is that of all its equivalent wavevectors together. The modes nearest Γ also stand for the longer waves that the mesh misses, so their shares, and those of the lowest frequencies, depend on the mesh. The four-phonon rates are sampled at random, so the lifetime and share of a mode that is scattered mostly that way can be far off.", "Tunnelling between branches is in the conductivity, and is left out of the shares of the heat and of the medians.", "An element's sites are numbered in the order in which the structure lists them.", "Wavevectors q are in the reciprocal axes of the conventional cell.", "The remaining notes are on the crystal's structure and ground state.", "The gap in r²SCAN+rVV10 is typically 20 to 30% too narrow, by our tests."], "caution": "Some of these results are doubtful; see the notes after them.", "values": {"conductivity_W_per_m_K": 0.41, "conductivity_by_axis_W_per_m_K": {"a": 0.45, "b": 0.34, "c": 0.44}, "isotopically_pure_conductivity_W_per_m_K": 0.41, "conductivity_in_100_nm_grains_W_per_m_K": 0.35, "conductivity_by_axis_within_one_100_nm_grain_W_per_m_K": {"a": 0.39, "b": 0.29, "c": 0.37}, "frequency_below_which_heat_is_carried_in_100_nm_grains_cm-1": {"50%": 24, "90%": 64}, "percent_of_heat_by_the_lowest_three_branches_in_100_nm_grains": 67, "lattice_thermal_diffusivity_mm2_per_s": 0.42, "isochoric_heat_capacity_MJ_per_m3_K": 0.99, "heat_carriers": {"median_free_path_nm": 11, "median_speed_km_per_s": 1.3, "median_lifetime_ps": 7.6, "percent_of_heat_capacity_that_carries_half_the_heat": 0.81}, "frequency_below_which_heat_is_carried_cm-1": {"50%": 20, "90%": 57}, "percent_of_heat_by_frequency_cm-1": {"0 to 10": 15, "10 to 20": 36, "20 to 30": 21, "30 to 40": 8, "40 to 50": 7, "50 to 60": 5, "60 to 70": 3, "70 to 80": 2, "over 80": 4}, "percent_of_heat_by_branch": {"1": 20, "2": 27, "3": 25, "4": 3, "5": 2, "6": 1, "7 to 36": 21}, "modes_that_carry_the_most_heat": [{"branch": 3, "at": "q = (1/7, 0, −1/7)", "equivalent_wavevectors": 2, "frequency_cm-1": 16, "speed_km_per_s": 2.6, "lifetime_ps": 25, "percent_of_heat": 2.8}, {"branch": 3, "at": "q = (0, 1/7, 0)", "equivalent_wavevectors": 2, "frequency_cm-1": 11, "speed_km_per_s": 2.3, "lifetime_ps": 32, "percent_of_heat": 2.7}, {"branch": 1, "at": "q = (0, 0, 1/7)", "equivalent_wavevectors": 2, "frequency_cm-1": 7, "speed_km_per_s": 1.5, "lifetime_ps": 74, "percent_of_heat": 2.6}, {"branch": 2, "at": "q = (1/7, 0, 0)", "equivalent_wavevectors": 2, "frequency_cm-1": 8, "speed_km_per_s": 1.6, "lifetime_ps": 68, "percent_of_heat": 2.6}, {"branch": 3, "at": "q = (0, 0, 1/7)", "equivalent_wavevectors": 2, "frequency_cm-1": 13, "speed_km_per_s": 2.5, "lifetime_ps": 23, "percent_of_heat": 2.2}, {"branch": 3, "at": "q = (0, 1/7, 1/7)", "equivalent_wavevectors": 4, "frequency_cm-1": 18, "speed_km_per_s": 2.5, "lifetime_ps": 13, "percent_of_heat": 2.0}, {"branch": 3, "at": "q = (1/7, 1/7, 0)", "equivalent_wavevectors": 4, "frequency_cm-1": 17, "speed_km_per_s": 2.4, "lifetime_ps": 13, "percent_of_heat": 2.0}, {"branch": 3, "at": "q = (1/7, 0, 0)", "equivalent_wavevectors": 2, "frequency_cm-1": 12, "speed_km_per_s": 2.4, "lifetime_ps": 23, "percent_of_heat": 2.0}], "heat_capacity_weighted_anharmonic_linewidth_percent_of_frequency": 5.5, "cubic_forces_at_classical_thermal_displacements_percent_of_harmonic": 24, "four_phonon_percent_of_heat_carrying_phonons_scattering": 16, "tunnelling_percent_of_conductivity": 25}, "structure": {"cell": {"a": 9.971, "b": 9.782, "c": 10.051, "beta": 110.31}, "sites": [["Cs", "4e", 0, 0.1546, 0.25], ["Cs", "8f", 0.2035, 0.4476, 0.9826], ["B", "4e", 0, 0.787, 0.25], ["As", "8f", 0.122, 0.2152, 0.645]], "relaxed_in": "r²SCAN+rVV10", "starting_structure": "a calculated one from the Materials Project"}, "ground_state": {"method": "r²SCAN+rVV10", "program": "dft", "energy_above_hull_meV_per_atom": 0, "magnetic_order": "none"}, "notes_on_the_results": {"notes": ["The conductivity would be 15% higher without four-phonon scattering, and unchanged in the relaxation-time approximation.", "Our own correction for the longest sound waves, which phono3py's mesh samples poorly, gives 11% of the conductivity.", "The grains' walls are taken to scatter every phonon. The conductivity in grains includes 0.10 W/(m K) of tunnelling, which was calculated again with the walls' scattering added to the modes' widths. The values by axis within one grain include tunnelling.", "Tunnelling isn't calculated again for the mean values without four-phonon scattering and with one isotope of each element, but is held at 0.10 W/(m K).", "By the fitted force constants, the lowest optical mode at Γ is 36 cm⁻¹, with 85% of its kinetic energy on Cs (51% on Cs2 and 34% on Cs1) and 14% on As; and the lowest mode of the waves that double the cell, at q = (0, 0, 1/2), is 21 cm⁻¹, with 71% of its kinetic energy on Cs (42% on Cs2 and 28% on Cs1) and 28% on As. Under 40 cm⁻¹ the fit can be off by tens of cm⁻¹, and can hide a weak instability. A mode can be low because its atoms are heavy, so these shares needn't show which atom is held most loosely.", "At 300 K its phonons are strongly damped. Heat then also shifts their frequencies, which is left out, and can change the value by a third or more.", "A separate calculation of its harmonic spectrum, by frozen waves, found no imaginary mode at its own wavevectors."]}, "run_times": {"this_property": ["Drawing of randomly displaced supercells: 1 s on 4 vCPUs (Intel Xeon).", "r²SCAN+rVV10 single point, 122 runs: from 7 s (36 atoms, 4 k-points) to 34 s (60 atoms, 2×2×2 k-mesh) on 16 vCPUs (AMD EPYC), summing to 33 min.", "r²SCAN DFPT permittivity and Born charges with their ground state (12 atoms, 36 k-points, further k-points of its own for the field's response): 29 s on 16 vCPUs (AMD EPYC).", "phono3py and FourPhonon, phonon Boltzmann transport with three-phonon scattering and randomly sampled four-phonon processes, after a fit of force constants to given forces (12 atoms, 686 three-phonon q-points): 6.1 min on 16 vCPUs (AMD EPYC).", "Together these used 11 vCPU-hours."]}}